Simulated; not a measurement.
{"formula": "Zr5ZnSn0.667Sb2.333", "space_group": "P6_3/mcm", "property": "random alloy", "of": {"alloy": "Zr5Zn(Sn1-xSbx)3", "x": 0.778}, "method": {"name": "r²SCAN on a special quasirandom cell of 54 atoms, at 0 K and without the entropy of mixing", "program": "The DFT code, and icet 4.0 for the arrangement", "known_error": "We have no test on such alloys, and in our tests on eight alloys of two metals, the mixing energy missed the measured or fitted one by 17 meV per atom on average, and by 48 in Cu–Au."}, "notes": ["Neither end member was found to have moments, and the cell was calculated without spin.", "The cell holds only 4 Sn atoms, so it is a rough stand-in for a random alloy.", "r²SCAN puts grey tin, the reference for Sn, about 0.1 eV per atom too far below white tin, the metal (against the real difference in Mehl et al., arXiv:2010.07168). So a metal's formation energy can be about 0.1 eV too high for each Sn atom, as our fit to measured intermetallics also finds, with a wide scatter. That changes its energy above the hull only where elemental Sn is a competing phase."], "values": {"mixing_energy_meV_per_atom": -8.1, "interaction_parameter_eV_per_shared_site": -0.141, "formation_energy_eV_per_atom": -0.783, "density_g_per_cm3": 7.76, "volume_Å3_per_atom": 21.04, "volume_above_vegards_law_percent": -0.1}, "structure": {"cell": {"a": 8.645, "c": 5.852}, "sites": [["Zr", "4d", "1/3", "2/3", 0], ["Zr", "6g", 0.2673, 0, 0.25], ["Zn", "2b", 0, 0, 0], [{"Sn": 0.222, "Sb": 0.778}, "6g", 0.6146, 0, 0.25]], "relaxed_in": "r²SCAN", "starting_structure": "one between the relaxed Zr5ZnSn3 and Zr5ZnSb3, both begun in the structure of Zr5ZnSn3, which is a calculated one from the Materials Project"}, "ground_state": {"method": "r²SCAN", "program": "dft", "energy_above_hull_meV_per_atom": 0}, "notes_on_the_results": {"notes": ["The mixing energy takes the end members on the cell's own k-points, and would be −7.9 meV per atom with them on their usual meshes. In our tests on small cells of metals, the k-points left errors of up to 4 meV per atom in the mixing energy.", "The structure is the supercell's average, in Zr5ZnSn3's symmetry, and the atoms lie up to 0.03 Å from its sites. A learned potential took the relaxation's first steps, and DFT finished it.", "The formation energy is relative to ω-Zr (lower in r²SCAN than its usual form), hcp Zn, rhombohedral Sb and grey Sn."]}, "run_times": {"this_property": ["r²SCAN single point, 4 runs (spin-polarised): from 6 s (18 atoms, 96 k-points, light settings) to 32 s (36 atoms, 48 k-points, light settings) on 16 vCPUs (AMD EPYC), summing to 59 s.", "r²SCAN single point, 7 runs: from 7 s (18 atoms, 96 k-points, light settings) to 69 s (18 atoms, 96 k-points, spin-polarised, light settings) on 4 vCPUs, summing to 4.7 min.", "r²SCAN relaxation (18 atoms, 175 k-points, 5 steps): 32 s on 4 vCPUs (Intel Xeon 6975P-C).", "r²SCAN relaxation (18 atoms, 324 k-points, 4 steps): 4 s on one H100 GPU.", "r²SCAN single point with band energies (18 atoms, 175 k-points, bands at 78 k-points): 17 s on 16 vCPUs (AMD EPYC).", "r²SCAN single point with density of states (18 atoms, 80 k-points, 640-point k-mesh for the density of states): 21 s on 4 vCPUs (AMD EPYC 9R45).", "r²SCAN+SOC single point with density of states (18 atoms, 80 k-points, 640-point k-mesh for the density of states): 46 s on 16 vCPUs (Intel Xeon).", "The learned potential PET-MAD, first guess at the structure, which DFT may not use (18 atoms): 30 s on 4 vCPUs (AMD EPYC).", "r²SCAN single point, 6 runs (18 atoms): from 13 s (96 k-points, light settings) to 94 s (270 k-points) on 4 vCPUs (AMD EPYC), summing to 4.3 min.", "r²SCAN single point, 2 runs: 7 s (18 atoms, 324 k-points) and 2.8 min (54 atoms, 90 k-points) on 16 vCPUs (AMD EPYC).", "r²SCAN relaxation, 2 runs: 16 s (18 atoms, 175 k-points, 5 steps) and 2.5 min (54 atoms, 36 k-points, 4 steps) on 16 vCPUs (AMD EPYC).", "r²SCAN single point with band energies (18 atoms, 175 k-points, bands at 78 k-points): 13 s on 16 vCPUs (AMD EPYC).", "The learned potential PET-MAD, relaxations of the shaken end members, with the choice of their supercell (54 atoms): 35 s on 4 vCPUs (AMD EPYC).", "icet and the learned potential PET-MAD, search for a special quasirandom structure, and its relaxation to start DFT from (54 atoms): 48 s on 4 vCPUs (AMD EPYC).", "Together these used 2.9 vCPU-hours and 4 s of an H100.", "Of these, the runs added for a random alloy's supercell (methods run: r²SCAN, a learned potential) used 2.6 vCPU-hours and 4 s of an H100.", "A calculation may also rest on runs that weren't added for it.", "Its runs, timed or not, include those on its pure end members."]}}